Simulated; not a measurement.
{"material": "amorphous SiO₂/largely crystalline HfO₂ with an oxide layer of 50% Lu and 50% Sc", "family": "dipole layers between amorphous silica and largely crystalline hafnia", "design": {"dopant": "Sc", "codopant": "Lu", "share": 50}, "added_cations_1e14_per_cm2": {"Lu": 3.63, "Sc": 3.63}, "method": "Learned potentials made this structure. NEP89 quenched the two films, and PET-MAD relaxed them, and then, with every mass set to 25 u, melted the middle of the stack at 5000 K, held it at 3200 K for 4.5 ps, cooled it to 1400 K in 9 ps and then to 100 K, and relaxed it. r²SCAN at 500 eV (PAW, Γ point, dipole correction) then relaxed it for up to 12 steps, towards 0.12 eV/Å. Atoms tagged 0 stayed where the potentials put them, and those tagged 2 moved as one body. The undoped stacks' and crystalline oxides' values were calculated beforehand in the DFT code, with the same PAW files. A threshold shift is the vacuum step of a blank, which is the same stack with a layer of HfO₂, less this stack's.", "check_against_measurements": "This method missed its check: for six elements, differences between mean shifts were 0.32 V off, where 0.25 was allowed and predicting no change gives 0.44. That supports a large change's direction, and not its size. The other quantities are unchecked. No measured shift was compared for Lu. Measured with Sc alone, in other stacks: −0.05 V for a whole film of its oxide, with fixed charge taken out (Adachi et al., ECS Transactions 11(4), 157, 2007).", "limits": "There is no silicon channel, gate metal or fixed charge, and the layer was put at the interface by hand. The potentials have no explicit long-range electrostatics. PET-MAD's energies favour large dipoles more than r²SCAN's do, so it probably exaggerates differences between layers. The slab's free faces can set its gap. The melt's height is fixed by an assumed volume for each oxide, which the added thickness mostly repeats.", "note": "This is one small glass. Its step scatters from glass to glass by 0.6 to 1.2 V, depending on the layer, so only the mean of many is a prediction. A state's shares are as the DFT code divides it among the atoms, and another division would give other shares.", "zero_of_the_shifts": "The blank only adds HfO₂ to HfO₂, which should shift nothing, yet its vacuum step lies 0.26 ± 0.05 V from that of the stack with no layer, for an unknown cause. So the zero of these shifts is unsure by about that much, and those from the blank were mostly more negative than the measured ones. This layer's mean shift is negative from the blank and positive from the stack with no layer, so the calculation doesn't show which way it moves a threshold.", "threshold_shift_of_all_cells_V": {"mean": -0.151, "standard_error": 0.079, "cells": 128, "mean_from_the_stack_with_no_layer": 0.113}, "r2SCAN": {"vacuum_step_hafnia_less_silica_eV": -1.745, "slab_gap_eV": 3.838, "highest_filled_state_shares": {"O": 0.91, "Si": 0.0, "Hf": 0.0, "Sc": 0.04, "Lu": 0.03}, "lowest_empty_state_shares": {"O": 0.42, "Si": 0.0, "Hf": 0.56, "Sc": 0.0, "Lu": 0.01}, "threshold_shift_V": 0.16, "largest_force_left_eV_per_angstrom": 0.07, "dopants": {"Lu": {"effective_coordination_number": 5.18, "oxygen_bond_angstrom": 2.233, "share_of_its_oxygens_on_Si": 0.32, "share_of_its_oxygens_on_Hf": 0.68}, "Sc": {"effective_coordination_number": 4.59, "oxygen_bond_angstrom": 2.079, "share_of_its_oxygens_on_Si": 0.53, "share_of_its_oxygens_on_Hf": 0.27}}, "Si_O_Si_bridges": 42, "oxygens_on_one_Si": 12, "O_O_bonds": 0}, "structure_from_the_learned_potentials": {"cell_angstrom": [10.5, 10.5, 29.0], "elements": "O O Si O O O O Si O O O Si O O O Si O Si Si O O O O O O O Si O Si Si O O O Si O O Si O Si O Si O O O O Si O O Si O Si O O O O Si O O Si O O Si Si O O Si Si O Si Si O O O Hf O Hf O Hf Hf Hf Hf Hf O O O O O Hf O O O O O O O Hf O Hf O Hf O Hf O O Hf O Hf O Hf O O O Hf O O O O Hf O O O O O Hf O Hf Hf O O O Hf O Hf O O O O Hf O Hf O O O O Sc Lu O O O O Sc Lu O Sc O Lu Lu O O O Sc O O O", "tags": "01110110011110011111010011011001010100000110011000001100011110110000110111122212122222121112121122212221112212111122212212121121121111112222212111111111111111111111", "positions_angstrom": [[8.967, 6.445, 8.236], [8.073, 6.91, 19.308], [1.204, 4.205, 13.481], [5.066, 6.837, 9.761], [9.405, 0.626, 8.122], [8.492, 6.343, 12.512], [9.102, 4.934, 10.294], [9.169, 3.607, 6.367], [5.308, 5.463, 5.409], [7.836, 3.875, 12.196], [0.175, 0.742, 15.363], [7.647, 7.649, 11.885], [4.83, 10.204, 11.406], [7.286, 8.563, 8.0], [1.901, 3.538, 7.649], [8.563, 0.099, 12.185], [0.19, 8.278, 14.519], [1.999, 4.275, 9.088], [9.752, 10.436, 9.528], [2.893, 9.517, 9.816], [4.008, 9.13, 7.489], [3.593, 4.743, 9.223], [6.119, 5.39, 7.841], [0.86, 5.498, 8.91], [5.517, 3.205, 13.087], [8.521, 0.268, 10.59], [3.455, 10.267, 8.484], [7.613, 1.338, 12.878], [3.357, 9.435, 11.385], [6.698, 5.622, 6.289], [3.082, 10.198, 5.327], [0.569, 0.523, 10.177], [2.336, 0.606, 7.661], [9.373, 8.279, 15.438], [7.866, 4.524, 5.942], [9.95, 0.431, 12.918], [9.377, 0.523, 6.496], [7.292, 7.122, 5.934], [1.704, 3.716, 6.047], [3.676, 7.601, 5.194], [1.979, 0.696, 6.066], [2.249, 10.085, 12.363], [6.129, 7.279, 12.312], [3.804, 6.419, 7.373], [4.608, 0.813, 9.007], [4.356, 4.415, 13.06], [6.148, 2.033, 10.832], [8.884, 2.026, 6.043], [8.414, 7.812, 8.911], [9.402, 3.874, 7.952], [4.685, 5.792, 8.564], [0.396, 0.261, 5.918], [1.46, 3.364, 10.284], [2.769, 4.15, 12.992], [2.661, 4.949, 5.484], [9.754, 5.168, 8.857], [0.123, 4.007, 5.685], [0.048, 4.767, 12.468], [6.757, 2.597, 12.206], [4.667, 5.297, 11.749], [7.724, 7.486, 10.32], [7.172, 8.71, 6.366], [9.084, 4.924, 11.857], [3.495, 1.895, 11.171], [8.358, 9.813, 5.997], [4.127, 9.036, 5.872], [3.829, 6.07, 5.79], [2.122, 2.226, 5.49], [4.831, 6.85, 11.359], [4.774, 1.153, 10.595], [5.762, 9.239, 5.7], [9.659, 8.813, 9.246], [1.903, 1.597, 17.871], [8.08, 3.554, 16.724], [7.759, 1.706, 15.973], [3.825, 9.389, 22.272], [0.324, 5.507, 23.752], [2.072, 1.552, 23.375], [7.643, 10.436, 16.867], [7.321, 4.145, 22.282], [3.651, 7.929, 17.806], [2.074, 6.804, 23.38], [9.064, 5.555, 21.8], [7.326, 7.952, 23.806], [9.061, 0.304, 21.789], [0.323, 7.95, 23.802], [3.841, 9.664, 20.171], [0.323, 4.141, 22.277], [7.721, 8.572, 17.572], [2.792, 9.736, 17.837], [7.219, 4.348, 20.181], [5.576, 8.274, 21.991], [2.788, 6.689, 16.591], [2.072, 5.554, 21.796], [0.173, 6.677, 19.25], [9.477, 8.38, 18.898], [7.321, 2.7, 23.804], [7.323, 9.39, 22.272], [9.07, 3.028, 21.988], [9.01, 5.152, 19.653], [9.072, 8.274, 21.988], [0.322, 9.39, 22.273], [7.318, 0.258, 23.746], [0.331, 4.253, 20.164], [7.345, 6.687, 17.338], [0.426, 9.413, 20.001], [9.069, 1.554, 23.374], [5.572, 3.028, 21.99], [2.002, 0.176, 19.518], [5.575, 5.556, 21.798], [8.964, 5.28, 17.546], [5.366, 6.886, 17.552], [0.51, 2.94, 18.396], [3.464, 3.046, 16.093], [3.825, 0.255, 23.745], [2.075, 3.025, 21.985], [0.324, 2.698, 23.797], [8.816, 1.116, 19.875], [5.57, 0.305, 21.786], [3.824, 7.949, 23.802], [10.092, 7.975, 16.957], [2.074, 8.275, 21.988], [8.265, 7.024, 15.343], [5.575, 6.804, 23.385], [8.483, 3.864, 14.747], [5.498, 3.293, 19.569], [5.571, 1.55, 23.375], [6.857, 1.708, 19.804], [7.502, 9.728, 20.123], [0.315, 0.257, 23.745], [5.604, 0.064, 19.672], [3.753, 4.313, 20.068], [2.023, 5.562, 19.728], [9.131, 0.088, 18.206], [1.139, 4.918, 14.893], [0.367, 1.52, 19.892], [7.32, 5.508, 23.762], [9.072, 6.805, 23.384], [3.82, 2.697, 23.804], [3.823, 4.141, 22.279], [2.07, 0.302, 21.792], [1.653, 4.61, 17.969], [3.823, 5.507, 23.754], [3.036, 7.166, 19.418], [1.195, 10.036, 14.149], [4.451, 4.869, 16.427], [3.642, 7.86, 11.764], [4.855, 5.265, 14.353], [8.938, 2.972, 18.75], [5.703, 10.407, 17.564], [1.562, 1.708, 11.359], [3.879, 1.109, 16.962], [8.084, 9.06, 12.499], [9.351, 1.821, 14.48], [10.268, 3.015, 16.519], [7.17, 5.409, 14.183], [0.735, 6.024, 16.59], [0.851, 2.605, 13.585], [2.714, 0.533, 15.212], [5.909, 3.471, 17.696], [1.614, 2.19, 15.589], [4.296, 1.599, 19.236], [8.468, 9.624, 15.268], [6.705, 5.096, 16.17]]}, "structure_after_r2SCAN": {"cell_angstrom": [10.5, 10.5, 29.0], "elements": "O O Si O O O O Si O O O Si O O O Si O Si Si O O O O O O O Si O Si Si O O O Si O O Si O Si O Si O O O O Si O O Si O Si O O O O Si O O Si O O Si Si O O Si Si O Si Si O O O Hf O Hf O Hf Hf Hf Hf Hf O O O O O Hf O O O O O O O Hf O Hf O Hf O Hf O O Hf O Hf O Hf O O O Hf O O O O Hf O O O O O Hf O Hf Hf O O O Hf O Hf O O O O Hf O Hf O O O O Sc Lu O O O O Sc Lu O Sc O Lu Lu O O O Sc O O O", "tags": "01110110011110011111010011011001010100000110011000001100011110110000110111122212122222121112121122212221112212111122212212121121121111112222212111111111111111111111", "positions_angstrom": [[8.967, 6.445, 8.236], [7.942, 6.536, 19.454], [1.087, 3.986, 13.626], [5.033, 6.773, 9.817], [9.405, 0.626, 8.122], [8.419, 6.221, 12.546], [9.15, 4.908, 10.322], [9.169, 3.607, 6.367], [5.308, 5.463, 5.409], [7.856, 3.744, 12.204], [0.034, 0.488, 15.447], [7.56, 7.507, 11.889], [4.789, 10.188, 11.419], [7.286, 8.563, 8.0], [1.901, 3.538, 7.649], [8.442, -0.043, 12.198], [0.052, 8.078, 14.585], [1.999, 4.276, 9.085], [9.716, 10.43, 9.54], [2.87, 9.537, 9.821], [4.008, 9.13, 7.489], [3.594, 4.729, 9.203], [6.119, 5.39, 7.841], [0.86, 5.498, 8.91], [5.514, 3.198, 13.067], [8.47, 0.19, 10.611], [3.455, 10.267, 8.484], [7.502, 1.211, 12.896], [3.308, 9.432, 11.4], [6.698, 5.622, 6.289], [3.082, 10.198, 5.327], [0.507, 0.532, 10.226], [2.336, 0.606, 7.661], [9.282, 7.955, 15.551], [7.866, 4.524, 5.942], [9.794, 0.202, 13.012], [9.377, 0.523, 6.496], [7.292, 7.122, 5.934], [1.704, 3.716, 6.047], [3.676, 7.601, 5.194], [1.979, 0.696, 6.066], [2.194, 10.075, 12.377], [6.053, 7.092, 12.306], [3.804, 6.419, 7.373], [4.608, 0.813, 9.007], [4.225, 4.302, 13.125], [6.147, 1.992, 10.816], [8.884, 2.026, 6.043], [8.414, 7.812, 8.911], [9.402, 3.874, 7.952], [4.685, 5.792, 8.564], [0.396, 0.261, 5.918], [1.471, 3.363, 10.288], [2.663, 3.875, 13.144], [2.661, 4.949, 5.484], [9.754, 5.168, 8.857], [0.123, 4.007, 5.685], [-0.013, 4.61, 12.584], [6.737, 2.515, 12.206], [4.354, 5.271, 11.85], [7.73, 7.433, 10.322], [7.172, 8.71, 6.366], [9.069, 4.834, 11.884], [3.513, 1.9, 11.188], [8.358, 9.813, 5.997], [4.127, 9.036, 5.872], [3.829, 6.07, 5.79], [2.122, 2.226, 5.49], [4.709, 6.774, 11.4], [4.765, 1.127, 10.596], [5.762, 9.239, 5.7], [9.657, 8.808, 9.247], [1.729, 1.194, 18.052], [7.929, 3.209, 16.856], [7.672, 1.354, 16.145], [3.651, 9.002, 22.46], [0.15, 5.121, 23.94], [1.898, 1.165, 23.563], [7.495, 10.071, 17.02], [7.147, 3.758, 22.47], [3.519, 7.53, 18.035], [1.9, 6.418, 23.568], [8.889, 5.168, 21.988], [7.151, 7.566, 23.995], [8.887, -0.083, 21.977], [0.149, 7.563, 23.991], [3.67, 9.311, 20.354], [0.149, 3.755, 22.465], [7.597, 8.203, 17.722], [2.628, 9.332, 18.022], [7.068, 3.968, 20.38], [5.402, 7.887, 22.179], [2.628, 6.266, 16.874], [1.898, 5.167, 21.985], [0.051, 6.29, 19.364], [9.344, 7.998, 19.027], [7.146, 2.313, 23.992], [7.148, 9.004, 22.46], [8.896, 2.641, 22.176], [8.837, 4.765, 19.835], [8.898, 7.888, 22.176], [0.148, 9.003, 22.462], [7.143, -0.129, 23.934], [0.164, 3.873, 20.354], [7.212, 6.331, 17.469], [0.256, 9.018, 20.178], [8.895, 1.167, 23.562], [5.397, 2.641, 22.179], [1.824, -0.22, 19.695], [5.4, 5.17, 21.986], [8.793, 4.91, 17.72], [5.235, 6.524, 17.68], [0.354, 2.544, 18.588], [3.344, 2.695, 16.295], [3.65, -0.132, 23.933], [1.9, 2.638, 22.173], [0.149, 2.311, 23.986], [8.648, 0.736, 20.058], [5.396, -0.082, 21.975], [3.649, 7.562, 23.99], [9.988, 7.622, 17.074], [1.899, 7.888, 22.176], [8.213, 6.662, 15.468], [5.4, 6.417, 23.573], [8.347, 3.517, 14.864], [5.345, 2.932, 19.733], [5.397, 1.164, 23.563], [6.694, 1.346, 20.002], [7.325, 9.358, 20.299], [0.141, -0.13, 23.933], [5.442, -0.291, 19.844], [3.588, 3.916, 20.278], [1.889, 5.169, 19.919], [8.969, -0.281, 18.378], [1.026, 4.677, 15.047], [0.194, 1.13, 20.092], [7.146, 5.121, 23.95], [8.898, 6.418, 23.572], [3.646, 2.31, 23.992], [3.649, 3.754, 22.467], [1.896, -0.085, 21.98], [1.524, 4.181, 18.189], [3.649, 5.12, 23.942], [2.962, 6.748, 19.658], [1.038, 9.83, 14.168], [4.325, 4.542, 16.549], [3.579, 7.856, 11.777], [4.714, 5.065, 14.47], [8.779, 2.592, 18.914], [5.553, 10.037, 17.726], [1.58, 1.7, 11.356], [3.68, 0.699, 17.109], [7.901, 8.945, 12.509], [9.195, 1.549, 14.572], [10.156, 2.753, 16.696], [7.101, 5.111, 14.267], [0.548, 5.591, 16.849], [0.704, 2.398, 13.72], [2.542, 0.233, 15.332], [5.808, 3.207, 17.884], [1.466, 1.921, 15.718], [4.165, 1.247, 19.372], [8.318, 9.262, 15.431], [6.585, 4.762, 16.246]]}, "run_times": ["melt and quench of 2 cells with the learned potential PET-MAD, 64 runs (164 atoms): 2,068 to 5,318 s each on 4 vCPUs (AMD EPYC, Intel Xeon).", "r²SCAN relaxation, 128 runs (164 atoms): 130 to 958 s each on 16 vCPUs (AMD EPYC, Intel Xeon).", "HSE06 single point, 4 runs (164 atoms): 495 to 709 s each on 16 vCPUs (AMD EPYC)."]}